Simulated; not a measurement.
{"film": "amorphous In–Ga–Zn oxide (In:Ga:Zn = 3:1:2)", "defect": "two H in an oxygen vacancy", "method": "Plane-wave PAW DFT in VASP 6.6.1, with the potentials In_d, Ga_d_GW, Zn, O and H, at 450 eV, in a periodic amorphous cell of about 72 metal atoms, made self-consistent at the one k-point (¼, ¼, ¼). Each run begins with a rough one in PBEsol, which in a charged cell gives a BRMIX warning, as it starts from neutral atoms. Every run is a single point at a structure that r²SCAN relaxed in our DFT code, in a cell that a learned potential had quenched. A defect's structure is a minimum from a search about one site. It needn't be the lowest there, nor its charge the stable one. The cell has one defect for about 100 O, and a uniform background cancels any charge. Its O are matched to the perfect film's by the least movement, which also names any vacant site, and a distance from the defect is from the nearest of that site and its H. r²SCAN and LAK are meta-GGAs, and HSE06 is a screened hybrid. A shift is a core electron's binding energy, as XPS sees it, less its element's mean in the perfect cell. An initial-state shift has no hole, and is that of the depth of r²SCAN's 1s level, for the metals too. A shift with the hole comes from the cost in total energy of taking an electron from one atom's O 1s, In 3d, Ga 2p or Zn 2p shell and out of the cell, while the valence electrons relax, without spin, and the atoms and the other core electrons are held. That cost less the 1s level's depth is set against its mean over eight O, or two atoms of that metal, drawn at random from the perfect cell, and the difference is added to the initial-state shift. A defect's cell is aligned with the perfect one on the levels of the half of the atoms that lie furthest from the defect. The atoms described are any hydroxyl's O, the nearest metal to any H on metal and, where electrons are trapped, the nearby metal or pair of metals whose spheres gain most s electrons in r²SCAN. Beside an H, those must also match the metals that hold the electrons in our DFT code. If that leaves no O or no metal, the most changed one is added, which is that within 4 Å whose 1s level the defect moves most, up or down. In, Ga and Zn count as bonded to O within 2.65, 2.35 and 2.5 Å, and to H within 2.45, 2.2 and 2.25, and H to O within 1.3.", "film's_making": "The film is modelled by 7 cubic, periodic and stoichiometric cells of 168 atoms, with no surface and no hydrogen of their own. A learned potential cooled each from a melt, at 10 K/ps from 1,900 to 700 K, at no pressure. 1 more of this film's cells was dropped for beginning to crystallise. r²SCAN relaxed the cells to zero pressure, though a cube keeps a shear stress of about 1 GPa, and aged them: it put a vacancy (neutral, and +2) or a proton at each O, or a hydride beside each metal atom, relaxed, undid that and relaxed again, and kept any form that was over 0.04 eV lower with no O–O or metal–metal bond. A wider search can still find lower ones. A sputtered or ALD film isn't made so, and its structure may differ.", "known_errors": "An initial-state shift can have the wrong sign beside a defect: in our first 450 or so defects, r²SCAN's hole added 0.4 to 1.0 eV at a hydroxyl, and took 0.3 to 1.0 eV from a metal with trapped electrons, 0.2 ± 0.1 from a hydride's metal and 0.1 ± 0.2 from an O beside a vacancy. Beside a charged defect that was alone, with no free carriers, the shifts would be roughly 0.2 eV higher for each positive charge and lower for each negative one, which can be 100% of them, and that isn't added. The few drawn atoms leave the zero of the shifts with a hole unsure by about 0.04 eV, or 8% of a shift of 0.5 eV. In five defects' cells, a cutoff of 600 eV or four k-points moved r²SCAN's shifts by at most 0.01 eV, or 2% of their mean size. Between gases, such shifts were within about 5% of those of PySCF with all electrons, though each metal had only two or three gases. No larger cell was tried, and no second code has repeated a film.", "lab_check": "Against hydroxyls' measured O 1s shifts in eight crystalline hydroxides and oxyhydroxides, r²SCAN's were 14% (0.16 eV) off on average, mostly too small, which passes our bar of 25%. LAK's and HSE06's were 12% off. In amorphous InGaZnO₄, ZnGa₂O₄ and ZnAl₂O₄, seven separations of O 1s from a metal's line, less the same in that metal's own oxide, were 92% (0.23 eV) off in r²SCAN, which misses that bar, though the sources themselves scatter by 0.1 to 0.3 eV. The shifts of metal–metal bonds in GaSe and InSe had the right sign and were 33% too small, but are too few for a test. No shift at a vacancy or a hydride was checked.", "series": "XPS shifts: pairs of H in oxygen vacancies in amorphous In–Ga–Zn oxide (In:Ga:Zn = 3:1:2)", "cell": {"name": "cell 4, site 73, from a later search", "atoms_with_no_defect": "In36 Ga12 Zn24 O96", "side_Å": 12.93, "film's_density_g/cm³": 6.19}, "charge": "0", "hydrogen_is": "two H on metals", "metals_about_the_vacant_site_in_the_perfect_film": "In2GaZn", "atoms_within_4_Å_of_the_defect_or_described_below,_by_their_numbers_in_this_cell,_xyz_in_Å": "the vacant site: -0.30 -0.19 0.17; H 167: 0.00 0.00 0.00; H 168: 0.13 -2.66 -3.24; Ga 46: 1.08 -3.57 -4.25; Zn 67: -1.31 -1.76 -3.14; In 24: 1.84 0.18 0.21; In 3: -1.39 0.60 -1.33; Ga 45: -1.36 0.81 1.91; O 143: 2.24 -3.66 -2.47; O 155: -2.59 0.78 0.53; O 82: -0.45 -3.74 -5.49; O 96: -0.75 -0.75 2.65; O 87: -0.49 -0.01 -3.06; Zn 49: -1.55 -2.61 -0.26; O 153: 0.07 2.34 -1.50; O 131: -0.19 2.19 1.75; O 115: -2.32 -3.89 -2.60; O 156: -2.41 -1.34 -1.41; Ga 37: 1.22 -4.30 -1.10; Zn 65: -2.24 -3.98 -4.67; O 118: -2.42 -1.86 -4.74; Ga 47: 0.35 3.04 0.20; O 78: 2.56 -2.83 -5.11; O 76: 2.47 0.07 -1.85; O 141: 2.54 -1.74 0.24; O 161: 0.15 -3.24 -0.04; O 137: 2.11 0.18 2.34; O 110: 0.02 -5.55 -1.90; O 80: 1.28 -5.46 -4.43; O 103: 2.15 2.38 0.73; O 148: -2.93 -2.52 1.12; Ga 41: -1.83 -5.39 -1.62; Zn 58: -1.38 -1.31 -6.39; Zn 57: -3.95 -1.05 0.12; In 6: 1.22 1.10 -3.37; In 18: 3.44 -1.97 -1.61; Zn 52: -0.45 -6.37 -4.03; In 33: 1.15 -1.20 3.67; O 152: -2.73 2.14 -1.87; Zn 53: 2.08 -1.48 -6.45", "about_this_form": ["The perfect film here is a lower form of the cell, to which the search for this defect led, though the drawn atoms are the first form's.", "The film doesn't go back once this defect is undone, so its changes include a lasting rearrangement."], "atoms": [{"line": "O 1s of atom 115", "is": "the most changed O within 4 Å", "neighbours_(and_how_many_O_each_metal_has)": "Ga at 1.85 Å (4 O), Zn at 1.95 Å (5 O), Zn at 2.08 Å (5 O), Zn at 2.43 Å (4 O)", "from_the_defect_Å": 2.82, "in_the_perfect_film": "Ga at 1.81 Å (4 O), Zn at 1.94 Å (5 O), Zn at 1.98 Å (5 O)", "moved_from_there_Å": 0.19, "initial-state_shift_in_r²SCAN_eV": 0.17, "of_which_the_change_from_the_perfect_film_eV": 0.46, "shift_with_the_hole_eV": {"r²SCAN": 0.15, "LAK": 0.14, "HSE06": 0.13}}, {"line": "In 3d of atom 24", "is": "the nearest metal to an H on metal", "neighbours": "O at 2.04, 2.15, 2.16 and 2.28 Å; H at 1.86 Å; nearest metal Ga at 3.23 Å", "from_the_defect_Å": 1.86, "in_the_perfect_film": "O at 2.06, 2.11, 2.13, 2.14 and 2.33 Å; nearest metal In at 3.17 Å", "moved_from_there_Å": 0.1, "initial-state_shift_in_r²SCAN_eV": 0.3, "of_which_the_change_from_the_perfect_film_eV": 0.24, "shift_with_the_hole_eV": {"r²SCAN": 0.12, "LAK": 0.12, "HSE06": 0.13}}, {"line": "Ga 2p of atom 46", "is": "the nearest metal to an H on metal", "neighbours": "O at 1.86, 1.91, 1.98 and 2.13 Å; H at 1.66 Å; nearest metal Zn at 3.15 Å", "from_the_defect_Å": 1.66, "in_the_perfect_film": "O at 1.78, 1.82, 1.87 and 1.89 Å; nearest metal Zn at 3.07 Å", "moved_from_there_Å": 0.42, "initial-state_shift_in_r²SCAN_eV": 0.21, "of_which_the_change_from_the_perfect_film_eV": 0.51, "shift_with_the_hole_eV": {"r²SCAN": 0.05, "LAK": 0.04, "HSE06": 0.06}}], "other_atoms_within_4_Å": {"columns": "the atom (and its neighbours), its distance from the defect in Å, its initial-state shift in r²SCAN, and the change in that from the perfect film, in eV", "rows": ["Zn 67 (4 O and 1 H, was 4 O) 1.70 0.28 0.77", "In 3 (5 O and 1 H, was 6 O) 2.02 0.03 0.27", "Ga 45 (4 O, was 5 O) 2.28 0.26 0.14", "O 143 (InGa2) 2.46 -0.07 -0.35", "O 155 (In2GaZn) 2.51 0.59 0.25", "O 82 (InGaZn, was GaZn2) 2.56 -0.67 0.00", "O 96 (In2Ga) 2.58 0.28 0.06", "O 87 (In2Zn) 2.72 -0.56 0.11", "Zn 49 (3 O, was 4 O) 2.76 0.72 0.65", "O 153 (In3Ga) 2.78 0.22 -0.02", "O 131 (InGa2) 2.80 0.25 0.20", "O 156 (InZn4) 2.88 0.21 0.28", "Ga 37 (4 O) 2.92 0.08 -0.04", "Zn 65 (5 O) 3.06 -0.13 0.39", "O 118 (GaZn3) 3.06 0.21 0.34", "Ga 47 (4 O) 3.07 0.35 -0.01", "O 78 (Ga2Zn) 3.07 0.02 0.09", "O 76 (In3Zn) 3.08 -0.12 0.00", "O 141 (In3) 3.09 -0.88 0.00", "O 161 (InGaZn) 3.09 0.12 0.17", "O 137 (In4) 3.16 0.11 0.01", "O 110 (Ga2Zn2) 3.19 0.42 -0.02", "O 80 (GaZn3) 3.26 0.56 -0.05", "O 103 (In3Ga) 3.29 0.42 -0.03", "O 148 (In2Zn2) 3.64 0.38 0.00", "Ga 41 (4 O) 3.74 0.21 0.04", "Zn 58 (4 O) 3.74 -0.07 0.07", "Zn 57 (5 O) 3.75 0.25 0.13", "In 6 (6 O) 3.75 -0.15 0.07", "In 18 (6 O) 3.76 -0.36 0.08", "Zn 52 (4 O) 3.84 0.53 -0.31", "In 33 (6 O) 3.92 0.12 0.12", "O 152 (In3Zn) 3.94 0.05 -0.09", "Zn 53 (4 O) 3.94 -0.24 0.00"]}, "initial-state_shifts_in_r²SCAN_of_the_cell's_95_O": {"mean_change_from_the_perfect_film_of_the_20_within_4_Å_eV": 0.07, "greatest_eV": {"here": 0.59, "at_the_same_sites_in_the_perfect_film": 0.62}, "number_over_+0.8_eV": {"here": 0, "at_the_same_sites_in_the_perfect_film": 0}}, "mean_seconds_for_one_hole_on_16_vCPUs,_with_the_last_two_starting_from_r²SCAN's_orbitals": {"the start in PBEsol": 256, "r²SCAN": 433, "LAK": 618, "HSE06": 3221}, "run_times": ["r²SCAN ground state, with core levels and field gradients, in VASP, 2 runs (168 to 169 atoms): 584 to 904 s each on 16 vCPUs (AMD EPYC, Intel Xeon).", "single points with a core hole in r²SCAN, then LAK, then HSE06, in VASP, 3 runs (169 atoms): 3,400 to 5,119 s each on 16 vCPUs (AMD EPYC, Intel Xeon).", "LAK ground state, with core levels and field gradients, in VASP (169 atoms): 812 s on 16 vCPUs (AMD EPYC).", "HSE06 ground state, with core levels and field gradients, in VASP (169 atoms): 4,476 s on 16 vCPUs (AMD EPYC)."]}